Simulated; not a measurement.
{"material": "amorphous Si₀.₆Ca₀.₄O₁.₆ on GaP", "family": "amorphous insulators on silicon, germanium and other cubic channels", "design": {"channel": "GaP", "host": "Si", "guest": "Ca", "share": 0.4, "nitrogen": 0}, "what": "one cell of amorphous Si₀.₆Ca₀.₄O₁.₆", "formula": "Ca18O72Si27", "method": "Quenched from the melt with the learned potential PET-MAD, which also gave the vibrations, and relaxed with its cell in r²SCAN (our DFT code). The gap with vibrations is from one snapshot, so its difference from the gap at rest is noisy. A gap is at Γ. It passes over one filled level for every 20 anions, and up to as many empty ones that are spread over fewer than ten atoms. The optical permittivity is from r²SCAN in VASP.", "check_against_measurements": {"summary": "This method failed its check, against internal photoemission from one group on 12 channels and photoemission from seven groups on silicon. Between channels, a change in the insulator's conduction edge over the channel's valence edge was 0.68 eV off (root mean square), where 0.5 was allowed and predicting no change gives 0.70. A change of insulator was 0.69 eV off for electrons, against 0.64, and 0.87 for holes, against 0.92. Without silica, both were about twice as far off as predicting no change. Against internal photoemission, the conduction edges of insulators other than silica lay 0.5 eV too low on silicon, on average, and 0.5 eV too high on germanium. Barriers for holes were 0.7 eV too high on average, and Al₂O₃'s and HfO₂'s on silicon 0.9 to 2.3 eV too high. Nine of the alloy channels weren't compared, SiGe among them. The channel's gap, which the barrier for electrons subtracts, is unchecked, as are the density, the permittivity and the bonds.", "properties": {}}, "caveats": ["By our own rule, a cell is partly crystallised if its cations' strongest Bragg peak is over half a perfect crystal's. Glassy ones have 0.15 to 0.4 of it, and some lie between.", "The hybrid's gaps of these glasses can miss those of real films by about 2 eV either way. Silica's is 9.9 eV against a measured 8.9 (Afanas'ev and Stesmans, 2000)."], "quench_ps": 13.8, "partly_crystallised": false, "density_g_cm3": 2.608, "optical_permittivity_zz": 2.481, "gap_ev": {"r2scan": 5.088, "hse06": 6.155, "dielectric_dependent_pbe0": 8.4, "dielectric_dependent_pbe0_with_vibrations": 8.076}, "cations": {"Ca": {"anions_around": 5.722, "median_bond_angstrom": 2.38}, "Si": {"anions_around": 4.037, "median_bond_angstrom": 1.635}}, "largest_force_left_ev_angstrom": 0.06, "structure_from_learned_potential": {"lattice_angstrom": [[11.951, 0.0, 0.0], [0.0, 11.951, 0.0], [0.0, 0.0, 11.951]], "sites_fractional": [["O", 0.2057, 0.6377, 0.1181], ["O", 0.8882, 0.745, 0.6602], ["O", 0.513, 0.5795, 0.7961], ["O", 0.4157, 0.4638, 0.3215], ["Ca", 0.1696, 0.227, 0.5616], ["O", 0.5872, 0.1743, 0.7776], ["O", 0.5798, 0.7546, 0.6842], ["Ca", 0.1731, 0.1606, 0.19], ["Si", 0.912, 0.1244, 0.6815], ["Ca", 0.3809, 0.5746, 0.5039], ["O", 0.9441, 0.1231, 0.0609], ["Ca", 0.9003, 0.6356, 0.8017], ["Si", 0.4523, 0.814, 0.0457], ["O", 0.8415, 0.4534, 0.534], ["Ca", 0.694, 0.8696, 0.262], ["O", 0.9913, 0.7071, 0.4593], ["Ca", 0.1166, 0.807, 0.0893], ["Si", 0.7202, 0.417, 0.2096], ["Si", 0.2647, 0.2209, 0.8943], ["Ca", 0.2443, 0.7616, 0.7789], ["O", 0.0271, 0.0418, 0.2443], ["O", 0.5759, 0.4731, 0.4494], ["O", 0.9845, 0.3669, 0.9488], ["O", 0.9501, 0.9181, 0.4089], ["Si", 0.001, 0.728, 0.5952], ["Si", 0.9211, 0.0266, 0.3348], ["O", 0.0835, 0.2641, 0.3555], ["O", 0.8387, 0.9897, 0.2231], ["O", 0.7805, 0.3068, 0.2602], ["O", 0.2109, 0.4298, 0.2889], ["O", 0.3297, 0.5958, 0.9213], ["Ca", 0.4779, 0.3254, 0.0586], ["O", 0.2749, 0.5962, 0.6778], ["Si", 0.5573, 0.501, 0.3145], ["Si", 0.52, 0.9503, 0.4247], ["O", 0.1781, 0.0015, 0.0677], ["Si", 0.2064, 0.5957, 0.9918], ["Si", 0.6274, 0.6441, 0.7444], ["O", 0.3987, 0.8763, 0.7382], ["O", 0.9659, 0.9086, 0.049], ["O", 0.5796, 0.3989, 0.2153], ["O", 0.603, 0.9692, 0.6965], ["O", 0.9653, 0.9979, 0.6736], ["O", 0.1944, 0.5466, 0.4846], ["O", 0.3597, 0.1711, 0.5856], ["Ca", 0.6985, 0.4669, 0.9219], ["Si", 0.7587, 0.4569, 0.6389], ["O", 0.5392, 0.2544, 0.4724], ["O", 0.3342, 0.7048, 0.3671], ["O", 0.0544, 0.7747, 0.2633], ["O", 0.1678, 0.0379, 0.5891], ["O", 0.3648, 0.308, 0.9053], ["Si", 0.5129, 0.8708, 0.6694], ["Si", 0.9432, 0.0105, 0.1311], ["Si", 0.9569, 0.7928, 0.3528], ["O", 0.7177, 0.0605, 0.8734], ["Si", 0.097, 0.3589, 0.0182], ["O", 0.4987, 0.8558, 0.3246], ["O", 0.5217, 0.4976, 0.996], ["O", 0.7048, 0.5227, 0.2953], ["O", 0.1506, 0.9411, 0.786], ["Ca", 0.3126, 0.0476, 0.7161], ["Ca", 0.8512, 0.5774, 0.3954], ["O", 0.7762, 0.1067, 0.6581], ["Ca", 0.9963, 0.3399, 0.7593], ["O", 0.0532, 0.6115, 0.651], ["O", 0.0975, 0.823, 0.6156], ["O", 0.1518, 0.4125, 0.6617], ["O", 0.4479, 0.0673, 0.4061], ["O", 0.3109, 0.0901, 0.9161], ["O", 0.5335, 0.6383, 0.299], ["O", 0.9342, 0.1677, 0.8071], ["O", 0.1776, 0.4615, 0.9853], ["O", 0.7709, 0.4492, 0.0907], ["Si", 0.302, 0.0034, 0.0214], ["Si", 0.552, 0.3754, 0.5429], ["Si", 0.4174, 0.1862, 0.4685], ["Si", 0.4672, 0.5956, 0.9258], ["O", 0.0671, 0.3401, 0.1514], ["O", 0.4095, 0.7569, 0.1594], ["Ca", 0.8533, 0.2797, 0.06], ["Si", 0.1664, 0.5392, 0.6146], ["O", 0.168, 0.2408, 0.9936], ["Ca", 0.9083, 0.3016, 0.436], ["O", 0.9934, 0.4689, 0.324], ["Ca", 0.3349, 0.4244, 0.755], ["O", 0.3435, 0.8763, 0.9873], ["O", 0.3389, 0.2904, 0.1803], ["O", 0.5367, 0.1223, 0.9951], ["Ca", 0.0317, 0.0432, 0.9077], ["Si", 0.5242, 0.04, 0.1042], ["O", 0.663, 0.3586, 0.6204], ["Ca", 0.1681, 0.6262, 0.3144], ["O", 0.4793, 0.8884, 0.538], ["O", 0.8336, 0.7535, 0.3163], ["Si", 0.4372, 0.7359, 0.2914], ["O", 0.4395, 0.4131, 0.603], ["O", 0.5019, 0.7225, 0.9622], ["O", 0.5492, 0.9068, 0.0726], ["O", 0.2059, 0.2179, 0.7746], ["Si", 0.094, 0.9539, 0.6612], ["O", 0.8633, 0.126, 0.397], ["O", 0.603, 0.076, 0.2015], ["O", 0.7165, 0.6475, 0.8445], ["Si", 0.3308, 0.3614, 0.2928], ["O", 0.1281, 0.679, 0.918], ["Si", 0.6753, 0.0723, 0.7403], ["Ca", 0.6786, 0.1552, 0.3487], ["O", 0.3307, 0.266, 0.395], ["O", 0.9693, 0.2188, 0.6014], ["O", 0.827, 0.4498, 0.7572], ["Si", 0.0836, 0.3793, 0.2855], ["O", 0.6796, 0.5702, 0.6426], ["O", 0.6804, 0.2777, 0.9615], ["O", 0.3868, 0.0444, 0.1216], ["O", 0.6498, 0.9768, 0.4133], ["Si", 0.6334, 0.1652, 0.9083]]}, "structure_after_r2scan": {"lattice_angstrom": [[11.738, 0.276, 0.046], [0.276, 11.82, 0.1], [0.046, 0.1, 12.086]], "sites_fractional": [["O", 0.2041, 0.6381, 0.1183], ["O", 0.9107, 0.7636, 0.7143], ["O", 0.5148, 0.6219, 0.7959], ["O", 0.4156, 0.4672, 0.3253], ["Ca", 0.1586, 0.2231, 0.5364], ["O", 0.5999, 0.1953, 0.7835], ["O", 0.6219, 0.7915, 0.7175], ["Ca", 0.1903, 0.1495, 0.192], ["Si", 0.9031, 0.1259, 0.6605], ["Ca", 0.38, 0.5953, 0.526], ["O", 0.9119, 0.1067, 0.0278], ["Ca", 0.9267, 0.6193, 0.8305], ["Si", 0.4551, 0.8044, 0.0597], ["O", 0.8462, 0.4711, 0.5299], ["Ca", 0.6882, 0.8773, 0.2519], ["O", 0.9529, 0.7256, 0.4875], ["Ca", 0.1085, 0.8062, 0.1145], ["Si", 0.7192, 0.4268, 0.1939], ["Si", 0.2614, 0.2101, 0.9007], ["Ca", 0.2413, 0.7492, 0.7812], ["O", 0.0154, 0.0565, 0.2234], ["O", 0.5947, 0.464, 0.436], ["O", 0.9971, 0.3728, 0.9451], ["O", 0.9551, 0.9344, 0.401], ["Si", 0.9958, 0.7329, 0.6161], ["Si", 0.9156, 0.0395, 0.3227], ["O", 0.0871, 0.2572, 0.3512], ["O", 0.8271, 0.003, 0.2195], ["O", 0.78, 0.3125, 0.2467], ["O", 0.21, 0.4262, 0.2899], ["O", 0.3289, 0.6152, 0.925], ["Ca", 0.4771, 0.3196, 0.0532], ["O", 0.2679, 0.5755, 0.6867], ["Si", 0.5572, 0.5062, 0.3091], ["Si", 0.528, 0.9495, 0.4338], ["O", 0.1796, 0.9835, 0.082], ["Si", 0.2059, 0.5959, 0.9937], ["Si", 0.6448, 0.6615, 0.759], ["O", 0.397, 0.8671, 0.7266], ["O", 0.9496, 0.8942, 0.0581], ["O", 0.5767, 0.4126, 0.2027], ["O", 0.569, 0.0051, 0.6854], ["O", 0.9594, 0.9962, 0.6507], ["O", 0.1976, 0.5562, 0.4873], ["O", 0.3567, 0.1949, 0.6054], ["Ca", 0.7041, 0.4468, 0.9048], ["Si", 0.7688, 0.4686, 0.6386], ["O", 0.5473, 0.2517, 0.4851], ["O", 0.3322, 0.7202, 0.3835], ["O", 0.0572, 0.7645, 0.291], ["O", 0.1719, 0.035, 0.5868], ["O", 0.3697, 0.2857, 0.9015], ["Si", 0.5209, 0.8769, 0.6727], ["Si", 0.9286, 0.0113, 0.1198], ["Si", 0.9515, 0.8011, 0.3692], ["O", 0.7228, 0.0456, 0.8513], ["Si", 0.1067, 0.3607, 0.0215], ["O", 0.4959, 0.8672, 0.3296], ["O", 0.5181, 0.4763, 0.9607], ["O", 0.7063, 0.5323, 0.2786], ["O", 0.1355, 0.9356, 0.7818], ["Ca", 0.3051, 0.0449, 0.7188], ["Ca", 0.8456, 0.5884, 0.3869], ["O", 0.7651, 0.1102, 0.6372], ["Ca", 0.0073, 0.3221, 0.7593], ["O", 0.0461, 0.6042, 0.653], ["O", 0.104, 0.8173, 0.6097], ["O", 0.1474, 0.3972, 0.6389], ["O", 0.4433, 0.0651, 0.4407], ["O", 0.299, 0.0731, 0.9121], ["O", 0.5291, 0.6453, 0.3029], ["O", 0.9207, 0.159, 0.7874], ["O", 0.1949, 0.4577, 0.9963], ["O", 0.7708, 0.4535, 0.0749], ["Si", 0.2974, 0.9897, 0.0199], ["Si", 0.5657, 0.38, 0.5392], ["Si", 0.4216, 0.193, 0.4891], ["Si", 0.4686, 0.5972, 0.9219], ["O", 0.0646, 0.342, 0.151], ["O", 0.3936, 0.772, 0.1747], ["Ca", 0.8687, 0.2829, 0.0666], ["Si", 0.1626, 0.5308, 0.6127], ["O", 0.1779, 0.2368, 0.009], ["Ca", 0.8978, 0.3145, 0.429], ["O", 0.9874, 0.4652, 0.3237], ["Ca", 0.3316, 0.3665, 0.726], ["O", 0.3548, 0.8669, 0.9833], ["O", 0.352, 0.2853, 0.1919], ["O", 0.5464, 0.1043, 0.9841], ["Ca", 0.9463, 0.9901, 0.8738], ["Si", 0.5224, 0.0352, 0.0991], ["O", 0.6769, 0.368, 0.6181], ["Ca", 0.1874, 0.6217, 0.3148], ["O", 0.5089, 0.8647, 0.5388], ["O", 0.8317, 0.7692, 0.3173], ["Si", 0.4327, 0.7493, 0.303], ["O", 0.4523, 0.4264, 0.5976], ["O", 0.514, 0.6982, 0.9997], ["O", 0.5528, 0.8969, 0.0836], ["O", 0.1956, 0.2238, 0.7859], ["Si", 0.0935, 0.9499, 0.6538], ["O", 0.8576, 0.14, 0.3872], ["O", 0.5908, 0.0793, 0.198], ["O", 0.7315, 0.6357, 0.8578], ["Si", 0.337, 0.3609, 0.2994], ["O", 0.1127, 0.6658, 0.9177], ["Si", 0.6673, 0.0847, 0.7266], ["Ca", 0.6734, 0.163, 0.3349], ["O", 0.3356, 0.2694, 0.4062], ["O", 0.9641, 0.2211, 0.5865], ["O", 0.839, 0.4454, 0.7526], ["Si", 0.083, 0.376, 0.2833], ["O", 0.6854, 0.5852, 0.6519], ["O", 0.6964, 0.2586, 0.9719], ["O", 0.3825, 0.0451, 0.111], ["O", 0.6542, 0.9833, 0.4067], ["Si", 0.6481, 0.1556, 0.9078]]}, "run_times": ["r²SCAN and HSE06 on the channel's crystal in our DFT code (8 atoms): 15 s on 16 vCPUs (AMD EPYC).", "melt, quench and vibrations of the glass with PET-MAD, 6 runs (117 atoms): 1,856 to 2,880 s each on 4 vCPUs (AMD EPYC).", "r²SCAN relaxation of the glass in our DFT code, 6 runs (117 atoms): 149 to 402 s each on 16 vCPUs (AMD EPYC).", "levels of the glass in our DFT code, once with HSE06 and twice with dielectric-dependent PBE0, 6 runs (117 atoms): 276 to 575 s each on 16 vCPUs (AMD EPYC).", "melt and quench of the insulator on the channel with PET-MAD, 10 runs (230 atoms): 533 to 1,181 s each on 16 vCPUs (AMD EPYC, Intel Xeon).", "r²SCAN relaxation of the stack in our DFT code, 10 runs (230 atoms): 179 to 466 s each on 16 vCPUs (Intel Xeon)."]}